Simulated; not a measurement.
{"material": "I-42d AgGaS₂(101) on P4₂/ncm AuBr(001)", "family": "junctions of semiconductors and insulators", "design": {"substrate": "AuBr", "film": "AgGaS2", "fit": 1}, "method": "One abrupt interface between two stoichiometric slabs in vacuum, at 0 K, with the film strained to the substrate. Indices are on the axes of each space group's standard setting. Each crystal was relaxed beforehand in r²SCAN+rVV10 in VASP. The learned potential PET-MAD ranked its faces and endings, and with D3 chose the arrangement, and but for magnetic metals and some other magnets set the film's thinning and inner displacements and each slab's far face, which DFT holds as they are. r²SCAN+rVV10 in our DFT code (PAW, 480 eV, dipole correction) relaxed up to 6 Å on each side of the interface, and the same atoms of each slab alone, for up to three pairs of endings. The values are those of the pair with the highest work of separation less the cost of its two cuts, which is the potential's less what the bare slabs gain in DFT. Band edges are those of the unstrained bulk crystals in HSE06, plus any spin–orbit shift from r²SCAN in VASP, lined up by the atoms' potentials in each slab's middle, and followed to the interface along any field there.", "check_against_measurements": {"summary": "The valence offsets were compared with published measurements on 103 pairs, whatever face was measured, and the conduction offsets on 40, many of them derived from measured gaps. They were 0.91 and 0.93 eV off (root mean square). Half of the valence offsets were within 0.38 eV, but 19 missed by over 1 eV, and the worst by 3.9 eV. Sorted afterwards, those with a face that is said to be made neutral by a partly filled plane, or with a warning of a field, did no better than predicting no change, and those with a gap of over 6 eV were about 1.2 eV off. The work and the dipole are unchecked. About a fifth of the library was added after this comparison: most of its magnets, ordered alloys and semimetals, every crystal of over 24 atoms, and those with Pr, Nd or a noble gas.", "properties": {"valence offset": {"bar": "missed, with a mean error in a change of 0.92 eV, against a bar of 0.35 and 1.76 for predicting no change", "least_change_taken_as_resolved": "0.95 eV"}, "conduction offset": {"bar": "missed, with a mean error in a change of 0.70 eV, against a bar of 0.35 and 1.42 for predicting no change", "least_change_taken_as_resolved": "0.95 eV"}}}, "known_limit": "Our DFT code often warns that a k-mesh, which is shifted off Γ, lacks the crystal's symmetry. For 107 bulk crystals with that warning, the HSE06 gaps were within 0.1 eV of VASP's. Its effect on the slabs is untested.", "warnings": ["Nothing tests how far the two crystals would react in time, or whether this interface could be grown. Other faces, endings or oxygen contents can give very different values."], "caution": "Some of these results are doubtful; see the notes after them.", "substrate": {"formula": "AuBr", "space_group": "P4_2/ncm", "lattice_lengths_A": [4.184, 4.184, 12.564], "face": "(001)", "cells_in_the_ending": 1, "outer_planes_before_relaxing": "Br, Au₂ at 2.0 Å", "on_the_relaxed_bare_face": "each element's outermost atom lies at a depth of 0.0 Å for Br and 2.0 Å for Au", "hse06_gap_eV": 2.5, "r2scan_rvv10_gap_without_spin_orbit_coupling_eV": 1.82, "spin_orbit_coupling_included": true, "bare_ionisation_energy_eV": 5.8, "bare_electron_affinity_eV": 3.29}, "film": {"formula": "AgGaS2", "space_group": "I-42d", "lattice_lengths_A": [5.735, 5.735, 10.313], "face": "(101)", "cells_in_the_ending": 1, "outer_planes_before_relaxing": "Ag, S at 0.6 Å, Ag at 1.3 Å, S at 2.1 Å", "on_the_relaxed_bare_face": "each element's outermost atom lies at a depth of 0.0 Å for S, 0.4 Å for Ag and 2.0 Å for Ga", "note": "The lattice lengths are the unstrained crystal's, and the bare levels the strained film's.", "hse06_gap_eV": 2.27, "r2scan_rvv10_gap_without_spin_orbit_coupling_eV": 1.56, "spin_orbit_coupling_included": true, "bare_ionisation_energy_eV": 6.26, "bare_electron_affinity_eV": 3.99}, "fit": "2 cells of AgGaS₂(101) on 4 of AuBr(001), with [010] along [110], in 70.0 Å² and 128 atoms; the film is strained by +3.2% and +0.3% in the plane and −2.1% along its normal", "values": {"valence_offset_eV": -0.15, "conduction_offset_eV": -0.38, "work_of_separation_J_per_m2": 0.22, "shortest_distance_across_A": 3.03, "interface_dipole_eV": 0.31, "alignment": "between types I and II, as the two valence edges are nearly level"}, "standard_errors": {}, "definitions": {"valence_offset_eV": "The film's valence edge less the substrate's.", "conduction_offset_eV": "The film's conduction edge less the substrate's.", "work_of_separation_J_per_m2": "The energy to part the interface into two relaxed slabs, with the film still strained.", "shortest_distance_across_A": "The shortest distance between an atom of the substrate and one of the film.", "interface_dipole_eV": "How far joining raises the film's levels against the substrate's, from where a common vacuum level puts them."}, "search": ["the learned potential PET-MAD, with D3's dispersion, relaxed 32 placings of 2 pairs of endings, and has a work of separation of 0.24 J/m² for this one", "AuBr ends, before relaxing and in one cell of its face, in Br, Au₂ at 2.0 Å", "AgGaS₂ ends, before relaxing and in one cell of its face, in Ag, S at 0.6 Å, Ag at 1.3 Å, S at 2.1 Å"], "other_endings": ["in the same DFT with AgGaS₂ ending in S, Ga at 0.4 Å, S at 1.1 Å, Ga at 1.7 Å, which ranks 0.05 J/m² behind: valence offset −0.69 eV, conduction offset −0.93 eV, dipole +0.10 eV and work of separation 0.17 J/m², with a bare ionisation energy of 6.60 eV for AgGaS₂ and S–Br nearest across (its joined cell's furthest atom, of Ga, moved 0.69 Å)"], "bonding": "shortest distance across 3.03 Å (Ag–Br, the film's atom first); contacts within 1.17 times their covalent radii and 0.7 Å of both atoms' shortest: Ag–Br 1.4 per nm² at 3.03 Å", "structure": {"cell_A": [[4.184, 4.184, 0.0], [-8.367, 8.367, 0.0], [0.0, 0.0, 56.0]], "symbols": "Br Au Au Br Br Au Au Br Br Au Au Br Br Au Au Br Br Au Au Br Br Au Au Br Br Au Au Br Br Au Au Br Br Au Au Br Br Au Au Br Br Au Au Br Br Au Au Br S Ga S Ga S Ag S Ag S Ga S Ga S Ag S Ag S Ga S Ga S Ag S Ag S Ga S Ga S Ag S Ag S Ga S Ga S Ag S Ag S Ga S Ga S Ag S Ag S Ga S Ga S Ag S Ag S Ga S Ga S Ag S Ag S Ga S Ga S Ag S Ag S Ga S Ga S Ag S Ag", "substrate_atoms": 48, "positions_from_the_learned_potential_A": [[-4.18, 6.27, 6.83], [-3.14, 5.22, 8.83], [-1.04, 7.31, 8.83], [-2.09, 4.18, 10.81], [-4.18, 6.28, 13.12], [-1.05, 5.23, 15.1], [-3.14, 7.32, 15.1], [-2.09, 4.18, 17.09], [-4.17, 6.23, 19.45], [-3.18, 5.2, 21.48], [-1.06, 7.26, 21.47], [-2.11, 4.16, 23.47], [-4.18, 10.46, 6.83], [-3.14, 9.41, 8.83], [-5.23, 7.31, 8.83], [-2.09, 8.36, 10.81], [-4.18, 10.46, 13.12], [-1.05, 9.41, 15.1], [-3.14, 11.5, 15.1], [-2.09, 8.37, 17.09], [-4.03, 10.35, 19.33], [-3.07, 9.36, 21.42], [-5.23, 7.35, 21.38], [-2.05, 8.35, 23.49], [0.0, 2.09, 6.83], [-7.32, 9.41, 8.83], [-5.23, 11.5, 8.83], [-6.27, 8.36, 10.81], [0.0, 2.09, 13.12], [-5.23, 9.41, 15.1], [1.05, 3.14, 15.1], [-6.28, 8.37, 17.09], [-0.07, 2.22, 19.34], [1.08, 1.17, 21.25], [-5.08, 11.51, 21.22], [-6.29, 8.54, 23.27], [0.0, 6.27, 6.83], [1.05, 5.22, 8.83], [-1.04, 3.13, 8.83], [2.09, 4.18, 10.81], [0.0, 6.28, 13.12], [-1.05, 1.05, 15.1], [-3.14, 3.14, 15.1], [2.09, 4.18, 17.09], [-0.05, 6.3, 19.42], [1.1, 5.22, 21.33], [-1.07, 3.2, 21.41], [2.26, 4.12, 23.23], [-4.0, 6.01, 49.17], [-2.1, 5.61, 48.15], [-3.42, 9.81, 48.36], [-1.3, 9.49, 47.62], [-0.98, 7.22, 47.09], [-4.8, 8.9, 46.41], [-4.91, 6.46, 45.71], [-2.42, 6.4, 45.12], [-4.16, 10.26, 44.32], [-1.92, 10.09, 43.86], [-1.48, 7.93, 43.27], [0.68, 7.49, 42.66], [-5.43, 7.34, 42.21], [-3.02, 6.98, 41.46], [-2.93, 4.51, 40.81], [-2.55, 10.69, 40.17], [-2.19, 8.28, 39.41], [0.06, 8.12, 38.96], [-5.78, 8.05, 38.36], [-3.62, 7.61, 37.76], [-3.45, 5.36, 37.3], [-3.13, 11.27, 36.55], [-3.04, 8.81, 35.91], [-0.57, 8.71, 35.26], [-6.49, 8.4, 34.51], [-4.24, 8.23, 34.05], [-3.8, 6.07, 33.46], [-1.64, 5.63, 32.85], [-3.57, 9.66, 32.4], [-1.16, 9.3, 31.65], [-1.07, 6.83, 31.0], [-4.88, 8.91, 30.31], [-4.54, 6.46, 29.64], [-2.32, 6.31, 29.17], [-3.93, 10.43, 28.5], [-1.73, 10.05, 27.88], [-1.55, 7.75, 27.55], [-5.37, 8.96, 27.09], [-5.64, 6.8, 25.9], [-3.3, 7.22, 25.97], [2.28, 3.92, 49.17], [-4.2, 11.89, 48.15], [-1.33, 3.54, 48.36], [0.8, 3.22, 47.62], [-7.25, 9.32, 47.09], [1.48, 6.81, 46.41], [1.37, 4.36, 45.71], [3.86, 4.3, 45.12], [-2.07, 3.98, 44.32], [0.17, 3.82, 43.86], [0.61, 1.65, 43.27], [-5.59, 9.58, 42.66], [0.85, 5.25, 42.21], [3.26, 4.88, 41.46], [-5.02, 10.78, 40.81], [-0.46, 4.41, 40.17], [-0.09, 2.0, 39.41], [-6.22, 10.21, 38.96], [0.5, 5.95, 38.36], [2.66, 5.52, 37.76], [2.82, 3.27, 37.3], [-1.04, 5.0, 36.55], [-0.95, 2.53, 35.91], [1.52, 2.44, 35.26], [-0.21, 6.3, 34.51], [2.03, 6.14, 34.05], [2.47, 3.98, 33.46], [-3.73, 11.91, 32.85], [-1.48, 3.39, 32.4], [0.94, 3.02, 31.65], [-7.34, 8.92, 31.0], [1.39, 6.76, 30.34], [1.75, 4.35, 29.62], [3.99, 4.22, 29.14], [-1.84, 4.15, 28.59], [0.34, 3.8, 27.88], [0.6, 1.5, 27.52], [0.85, 6.99, 27.18], [0.52, 4.86, 25.94], [2.86, 5.2, 26.2]], "relaxed_positions_A": [[-4.18, 6.27, 6.83], [-3.14, 5.22, 8.83], [-1.04, 7.31, 8.83], [-2.09, 4.18, 10.81], [-4.18, 6.28, 13.12], [-1.05, 5.23, 15.1], [-3.14, 7.32, 15.1], [-2.09, 4.18, 17.09], [-4.16, 6.22, 19.45], [-3.18, 5.19, 21.47], [-1.07, 7.26, 21.47], [-2.11, 4.16, 23.46], [-4.18, 10.46, 6.83], [-3.14, 9.41, 8.83], [-5.23, 7.31, 8.83], [-2.09, 8.36, 10.81], [-4.18, 10.46, 13.12], [-1.05, 9.41, 15.1], [-3.14, 11.5, 15.1], [-2.09, 8.37, 17.09], [-4.02, 10.35, 19.33], [-3.06, 9.36, 21.41], [-5.23, 7.35, 21.37], [-2.06, 8.36, 23.48], [0.0, 2.09, 6.83], [-7.32, 9.41, 8.83], [-5.23, 11.5, 8.83], [-6.27, 8.36, 10.81], [0.0, 2.09, 13.12], [-5.23, 9.41, 15.1], [1.05, 3.14, 15.1], [-6.28, 8.37, 17.09], [-0.07, 2.22, 19.34], [1.08, 1.17, 21.24], [-5.08, 11.51, 21.22], [-6.29, 8.53, 23.25], [0.0, 6.27, 6.83], [1.05, 5.22, 8.83], [-1.04, 3.13, 8.83], [2.09, 4.18, 10.81], [0.0, 6.28, 13.12], [-1.05, 1.05, 15.1], [-3.14, 3.14, 15.1], [2.09, 4.18, 17.09], [-0.04, 6.29, 19.43], [1.1, 5.22, 21.34], [-1.06, 3.2, 21.41], [2.26, 4.13, 23.23], [-4.0, 5.99, 49.17], [-2.11, 5.59, 48.16], [-3.43, 9.79, 48.36], [-1.3, 9.47, 47.63], [-0.98, 7.2, 47.1], [-4.8, 8.88, 46.42], [-4.91, 6.43, 45.72], [-2.42, 6.37, 45.13], [-4.17, 10.23, 44.33], [-1.92, 10.07, 43.87], [-1.48, 7.91, 43.27], [0.68, 7.47, 42.67], [-5.43, 7.32, 42.22], [-3.02, 6.95, 41.47], [-2.93, 4.49, 40.82], [-2.55, 10.66, 40.17], [-2.19, 8.26, 39.42], [0.05, 8.09, 38.97], [-5.78, 8.02, 38.37], [-3.62, 7.58, 37.77], [-3.46, 5.34, 37.31], [-3.13, 11.25, 36.56], [-3.05, 8.78, 35.91], [-0.58, 8.69, 35.27], [-6.49, 8.37, 34.52], [-4.25, 8.21, 34.06], [-3.81, 6.05, 33.46], [-1.64, 5.61, 32.86], [-3.57, 9.64, 32.41], [-1.16, 9.28, 31.66], [-1.07, 6.81, 31.01], [-4.87, 8.91, 30.31], [-4.54, 6.45, 29.64], [-2.32, 6.3, 29.17], [-3.93, 10.43, 28.49], [-1.73, 10.04, 27.9], [-1.55, 7.74, 27.56], [-5.38, 8.98, 27.09], [-5.64, 6.8, 25.91], [-3.31, 7.25, 26.01], [2.27, 3.9, 49.17], [-4.2, 11.86, 48.16], [-1.34, 3.51, 48.36], [0.79, 3.2, 47.63], [-7.25, 9.29, 47.1], [1.47, 6.79, 46.42], [1.37, 4.34, 45.72], [3.85, 4.28, 45.13], [-2.07, 3.96, 44.33], [0.17, 3.8, 43.87], [0.61, 1.63, 43.27], [-5.59, 9.56, 42.67], [0.84, 5.22, 42.22], [3.26, 4.86, 41.47], [-5.02, 10.76, 40.82], [-0.46, 4.39, 40.17], [-0.1, 1.98, 39.42], [-6.22, 10.19, 38.97], [0.49, 5.93, 38.37], [2.66, 5.49, 37.77], [2.82, 3.25, 37.31], [-1.04, 4.98, 36.56], [-0.95, 2.51, 35.91], [1.51, 2.41, 35.27], [-0.21, 6.28, 34.52], [2.03, 6.12, 34.06], [2.47, 3.95, 33.46], [-3.73, 11.88, 32.86], [-1.48, 3.36, 32.41], [0.93, 3.0, 31.66], [-7.35, 8.9, 31.01], [1.39, 6.77, 30.34], [1.75, 4.34, 29.63], [3.98, 4.21, 29.15], [-1.83, 4.15, 28.57], [0.35, 3.79, 27.89], [0.59, 1.49, 27.52], [0.85, 7.01, 27.15], [0.52, 4.85, 25.95], [2.86, 5.23, 26.18]], "largest_force_eV_per_A": 0.018}, "notes_on_the_results": {"warnings": ["The calculated cell of AuBr differs in shape from its measured one by over 5%, so the fit and the strains may not be the real crystal's."]}, "run_times": ["structure search with the learned potential PET-MAD and D3 (128 atoms): 302 s on 16 vCPUs (AMD EPYC).", "r²SCAN+rVV10 potentials and edges of a bulk crystal in our DFT code, 2 runs (8 atoms): 5 to 6 s each on 16 vCPUs (AMD EPYC).", "HSE06 band edges of a bulk crystal in our DFT code, 2 runs (8 atoms): 9 to 11 s each on 16 vCPUs (AMD EPYC).", "r²SCAN+rVV10 relaxation of a slab in our DFT code, 5 runs (48 to 128 atoms): 30 to 318 s each on 16 vCPUs (AMD EPYC).", "r²SCAN+rVV10 single point of a slab in our DFT code, 5 runs (48 to 128 atoms): 38 to 146 s each on 16 vCPUs (AMD EPYC, Intel Xeon)."]}